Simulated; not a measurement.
{"formula": "ScHfZrCu", "space_group": "P4mm", "property": "relaxed structure and formation energy", "method": {"name": "r²SCAN", "program": "dft", "known_error": "On alloys and other crystals with few anions or none in our tests, it missed measured formation enthalpies by 0.05 eV per atom and volumes by 1.5% on average. Its competing phases and elements may have used any of our builds. Put on one zero, their energies agreed within 0.13 meV per atom in nine of ten, but about one magnetic run in fifty ended in another state."}, "notes": ["A learned potential took the relaxation's first steps, and DFT finished it. No distortion of lower symmetry was looked for, except any that an order of spins or orbitals brings, so the crystal may be unstable against one.", "The values with spin–orbit coupling rest on a further run, with no atom moved. All the others leave it out.", "The hull is built from a list of measured and predicted phases of these elements, in the same method. Most of those were relaxed by a learned potential and then loosely by DFT, which in a few left the potential's cell as it was.", "In our tests the cohesive energies of 22 transition metals missed by 0.4 eV per atom on average, and a compound carries its elements' errors in proportion.", "The states at the Fermi level are averaged over about 0.1 eV.", "Our list of phases has no other structure of this formula, so none was compared."], "structure": {"cell": {"a": 3.182, "c": 8.014}, "sites": [["Sc", "1a", 0, 0, 0], ["Hf", "1a", 0, 0, 0.419], ["Zr", "1b", 0.5, 0.5, 0.6862], ["Cu", "1b", 0.5, 0.5, 0.2148]], "relaxed_in": "r²SCAN", "before_relaxation": {"source": "a calculated one from the Alexandria database", "space_group": "P4mm", "cell": {"a": 3.203, "c": 7.904}, "sites": [["Sc", "1a", 0, 0, 0], ["Hf", "1a", 0, 0, 0.43], ["Zr", "1b", 0.5, 0.5, 0.7013], ["Cu", "1b", 0.5, 0.5, 0.2198]]}}, "values": {"formation_energy_eV_per_atom": -0.095, "energy_above_hull_meV_per_atom": 51, "cohesive_energy_eV_per_atom": 5.09, "band_gap_eV": 0.0, "states_at_fermi_level_per_eV_per_atom": 1.0, "unenhanced_sommerfeld_coefficient_mJ_per_K2_per_mol_of_atoms": 2.35, "density_g_per_cm3": 7.74, "volume_Å3_per_atom": 20.28, "magnetic_order": "none", "formation_energy_with_spin_orbit_eV_per_atom": -0.097, "band_gap_with_spin_orbit_eV": 0.0, "states_at_fermi_level_with_spin_orbit_per_eV_per_atom": 0.99, "dimensions_of_bonding": 3, "is_polar": true, "nearest_neighbours_Å": {"Hf–Cu": 2.78, "Sc–Cu": 2.83, "Hf–Zr": 3.11}, "neighbours": {"Sc": "4 Cu at 2.83 Å, 4 Sc at 3.18 Å, 1 Hf at 3.36 Å and 4 Zr at 3.37 Å", "Hf": "4 Cu at 2.78 Å, 4 Zr at 3.11 Å, 4 Hf at 3.18 Å and 1 Sc at 3.36 Å", "Zr": "4 Hf at 3.11 Å, 4 Zr at 3.18 Å and 4 Sc at 3.37 Å", "Cu": "4 Hf at 2.78 Å, 4 Sc at 2.83 Å and 4 Cu at 3.18 Å [distorted cuboctahedron]"}, "shortest_distances_of_other_pairs_Å": {"Zr–Cu": 3.78}, "lowest_mixture_of_other_formulas": [{"formula": "ScCu", "space_group": "Pm-3m", "share_of_atoms": 0.5, "formation_energy_eV_per_atom": -0.27, "structure_is_from": "the Materials Project"}, {"formula": "HfZr2", "space_group": "P6/mmm", "share_of_atoms": 0.375, "formation_energy_eV_per_atom": -0.03, "structure_is_from": "OQMD"}, {"formula": "Hf", "share_of_atoms": 0.125}], "energy_above_that_mixture_meV_per_atom": 51}, "notes_on_the_results": {"notes": ["The formation energy is relative to hcp Sc (ferromagnetic in r²SCAN, unlike the real metal; the moments lower that metal by about 40 meV per Sc atom), hcp Hf, ω-Zr (lower in r²SCAN than its usual form) and fcc Cu.", "Weak moments appear on a coarse mesh of k-points, but not on the finest."]}, "run_times": {"relaxation_and_ground_state": ["The learned potential PET-MAD, first guess at the structure, which DFT may not use (4 atoms): 13 s on 4 vCPUs (Intel Xeon).", "r²SCAN single point, 16 runs: from 7 s (4 atoms, 384 k-points, light settings) to 34 s (8 atoms, 243 k-points, spin-polarised, light settings) on 4 vCPUs, summing to 5.5 min.", "r²SCAN relaxation (4 atoms, 486 k-points, spin-polarised, 5 steps): 67 s on 4 vCPUs (Intel Xeon).", "r²SCAN relaxation, 3 runs (4 atoms, 2,700 k-points): from 31 s (7 steps) to 1.8 min (spin-polarised, 9 steps) on 16 vCPUs (AMD EPYC), summing to 3.4 min.", "r²SCAN single point with band energies (4 atoms, 576 k-points, bands at 256 k-points): 27 s on 4 vCPUs (Intel Xeon).", "r²SCAN single point with density of states (4 atoms, 2,000 k-points): 19 s on 4 vCPUs (AMD EPYC).", "r²SCAN+SOC single point with density of states (4 atoms, 2,000 k-points): 32 s on 16 vCPUs (Intel Xeon).", "Together these used 93 vCPU-minutes."]}}